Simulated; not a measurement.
{"material": "amorphous SiO₂/largely crystalline HfO₂ with an oxide layer of 75% Pr and 25% Gd", "family": "dipole layers between amorphous silica and largely crystalline hafnia", "design": {"dopant": "Pr", "codopant": "Gd", "share": 25}, "added_cations_1e14_per_cm2": {"Gd": 1.81, "Pr": 5.44}, "method": "Learned potentials made this structure. NEP89 quenched the two films, and PET-MAD relaxed them, and then, with every mass set to 25 u, melted the middle of the stack at 5000 K, held it at 3200 K for 4.5 ps, cooled it to 1400 K in 9 ps and then to 100 K, and relaxed it. r²SCAN in VASP at 420 eV (PAW, Γ point, dipole correction) then relaxed it for up to 12 steps, towards 0.12 eV/Å. Atoms tagged 0 stayed where the potentials put them, and those tagged 2 moved as one body. A threshold shift is the vacuum step of a blank, which is the same stack with a layer of HfO₂, less this stack's. The learned potential is poor for open 4f shells, so it melted Y in place of Gd, and only the DFT relaxation tells the two apart. There Gd is trivalent, with its 4f electrons held in the core, so their levels are left out of the gap. The learned potential is poor for open 4f shells, so it melted La in place of Pr, and only the DFT relaxation tells the two apart. There Pr is trivalent, with its 4f electrons held in the core, so their levels are left out of the gap. Our DFT code has no PAW file of Eu, Gd or Yb with 4f in the core, so VASP calculated these cells. The undoped ones are our DFT code's.", "check_against_measurements": "This method missed its check: for six elements, differences between mean shifts were 0.32 V off, where 0.25 was allowed and predicting no change gives 0.44. That supports a large change's direction, and not its size. The other quantities are unchecked. Measured with Gd alone, in other stacks: about −0.35 V from a cap of unknown dose, though +0.11 V without the gate's silicon overlayer (Caraveo-Frescas et al., Applied Physics Letters, 2012). No measured shift was compared for Pr.", "limits": "There is no silicon channel, gate metal or fixed charge, and the layer was put at the interface by hand. The potentials have no explicit long-range electrostatics. PET-MAD's energies favour large dipoles more than r²SCAN's do, so it probably exaggerates differences between layers. The slab's free faces can set its gap. The melt's height is fixed by an assumed volume for each oxide, which the added thickness mostly repeats.", "note": "This is one small glass. Its step scatters from glass to glass by 0.6 to 1.2 V, depending on the layer, so only the mean of many is a prediction. A state's shares are of its weight inside VASP's PAW spheres, and another division would give other shares.", "caution": "Some of these results are doubtful; see the notes after them.", "zero_of_the_shifts": "The blank only adds HfO₂ to HfO₂, which should shift nothing, yet its vacuum step lies 0.26 ± 0.05 V from that of the stack with no layer, for an unknown cause. So the zero of these shifts is unsure by about that much, and those from the blank were mostly more negative than the measured ones.", "threshold_shift_of_all_cells_V": {"mean": -0.551, "standard_error": 0.065, "cells": 128, "mean_from_the_stack_with_no_layer": -0.287}, "r2SCAN": {"vacuum_step_hafnia_less_silica_eV": -1.037, "slab_gap_eV": 4.02, "highest_filled_state_shares": {"O": 0.97, "Si": 0.01, "Hf": 0.0, "Pr": 0.02, "Gd": 0.0}, "lowest_empty_state_shares": {"O": 0.15, "Si": 0.0, "Hf": 0.83, "Pr": 0.0, "Gd": 0.02}, "threshold_shift_V": -0.658, "largest_force_left_eV_per_angstrom": 0.193, "dopants": {"Gd": {"effective_coordination_number": 5.55, "oxygen_bond_angstrom": 2.33, "share_of_its_oxygens_on_Si": 0.25, "share_of_its_oxygens_on_Hf": 0.83}, "Pr": {"effective_coordination_number": 5.51, "oxygen_bond_angstrom": 2.414, "share_of_its_oxygens_on_Si": 0.48, "share_of_its_oxygens_on_Hf": 0.6}}, "Si_O_Si_bridges": 41, "oxygens_on_one_Si": 14, "O_O_bonds": 0}, "structure_from_the_learned_potentials": {"cell_angstrom": [10.5, 10.5, 29.0], "elements": "O O O O O Si Si O O O O O O O Si O O Si O O O Si Si Si Si O O Si O O O Si O Si O O O O O O O Si O O O Si O Si O O Si Si O O Si O Si O O Si Si O O O Si O Si O O Si O Si O O O O Hf Hf O Hf Hf O O O O O O O O Hf O O Hf Hf O Hf O Hf Hf O O O Hf O Hf Hf O Hf O Hf O O O O Hf O Hf Hf O Hf O Hf O Hf O O O O O O O O O O O O O O O Hf Hf Hf O O Pr O O Pr O O O O Gd O O O Pr Pr Pr O O Gd Pr O", "tags": "00010000110000011110000101110100111110010010011010111110110100111001111021121221221111122221212221111121122211212212122211121112221211222121211211111111111111111111", "positions_angstrom": [[8.595, 2.858, 5.083], [7.49, 2.323, 7.393], [4.572, 2.184, 7.678], [5.076, 7.647, 11.604], [8.938, 7.068, 8.335], [7.246, 3.088, 5.984], [4.482, 1.883, 6.088], [7.182, 4.684, 6.267], [7.204, 3.582, 11.753], [2.904, 8.287, 10.241], [0.291, 10.341, 7.748], [3.583, 8.041, 5.631], [9.866, 8.601, 6.042], [5.073, 6.066, 6.195], [10.054, 2.414, 5.685], [0.314, 7.2, 11.486], [6.897, 3.881, 14.494], [4.67, 3.224, 9.02], [6.184, 3.8, 9.226], [5.875, 2.416, 5.404], [7.478, 7.368, 6.233], [3.532, 6.531, 6.235], [8.811, 2.454, 8.315], [3.419, 7.773, 11.699], [6.568, 6.095, 6.77], [8.722, 3.636, 9.402], [5.123, 9.542, 9.737], [7.702, 9.14, 13.266], [2.935, 6.519, 7.756], [3.712, 4.533, 9.241], [10.207, 0.818, 5.347], [3.209, 9.513, 6.219], [0.927, 2.641, 14.263], [5.99, 8.796, 10.872], [2.797, 6.29, 11.857], [0.434, 9.785, 12.347], [8.994, 1.133, 9.238], [2.65, 5.409, 5.422], [6.499, 6.269, 8.391], [4.531, 2.343, 10.357], [4.184, 0.282, 5.843], [2.167, 3.931, 5.963], [1.259, 5.547, 9.802], [8.343, 9.506, 7.86], [10.048, 2.59, 7.295], [7.68, 6.81, 9.347], [4.282, 0.89, 12.457], [9.527, 10.202, 8.757], [7.792, 5.685, 10.54], [0.786, 3.398, 5.259], [0.476, 4.121, 13.806], [10.159, 8.694, 11.538], [9.859, 9.256, 10.032], [2.93, 0.372, 10.013], [1.288, 5.923, 11.393], [2.064, 4.099, 7.597], [3.509, 9.53, 9.38], [3.119, 8.696, 12.962], [1.741, 9.798, 5.623], [7.403, 4.069, 10.241], [8.673, 8.107, 7.066], [3.147, 9.31, 7.821], [0.816, 4.712, 12.325], [3.064, 10.396, 15.51], [4.096, 1.093, 16.109], [3.262, 2.797, 5.558], [2.335, 5.307, 8.668], [7.25, 8.136, 10.13], [2.118, 2.072, 11.759], [3.44, 1.457, 11.154], [8.804, 8.298, 12.415], [0.245, 10.005, 6.158], [3.837, 2.776, 23.85], [5.073, 5.896, 20.314], [4.693, 4.667, 18.106], [1.396, 2.775, 23.911], [7.799, 1.495, 19.922], [2.545, 4.524, 23.485], [9.045, 8.024, 21.896], [8.362, 4.098, 15.828], [10.456, 6.274, 22.386], [9.086, 9.78, 23.846], [7.802, 3.482, 19.523], [0.882, 8.28, 18.35], [2.389, 10.315, 19.547], [5.047, 2.846, 20.274], [10.167, 4.687, 17.712], [9.085, 2.779, 23.849], [6.644, 2.777, 23.904], [2.544, 1.024, 23.484], [6.325, 1.027, 22.085], [4.959, 9.861, 20.329], [7.791, 4.526, 23.478], [6.53, 5.165, 19.097], [1.395, 9.773, 23.909], [10.458, 2.776, 22.38], [9.048, 1.033, 21.893], [2.114, 9.559, 17.259], [4.125, 1.092, 19.629], [4.083, 0.479, 17.646], [3.853, 8.419, 18.399], [9.221, 2.367, 16.204], [2.544, 8.023, 23.486], [8.198, 6.161, 19.655], [3.575, 4.369, 19.766], [5.206, 6.277, 22.376], [6.32, 4.527, 22.087], [7.792, 8.025, 23.478], [7.275, 5.111, 17.178], [9.63, 4.649, 19.615], [3.797, 1.027, 21.899], [2.616, 5.964, 18.947], [6.644, 6.277, 23.902], [3.838, 9.779, 23.856], [7.189, 7.156, 16.382], [3.796, 8.03, 21.899], [4.076, 6.632, 17.487], [7.794, 1.027, 23.476], [1.073, 1.026, 22.095], [10.46, 9.774, 22.38], [0.112, 6.385, 20.269], [0.7, 0.986, 19.541], [8.889, 7.802, 17.491], [5.207, 2.776, 22.377], [1.016, 0.861, 17.558], [2.556, 2.579, 19.36], [10.437, 2.811, 20.256], [1.071, 4.527, 22.099], [1.397, 6.274, 23.917], [3.84, 6.277, 23.853], [8.592, 6.145, 15.203], [6.645, 9.777, 23.904], [5.433, 0.856, 15.24], [10.454, 9.684, 20.321], [9.042, 4.532, 21.894], [3.793, 4.53, 21.896], [9.086, 6.276, 23.858], [6.066, 7.113, 18.222], [1.073, 8.021, 22.097], [5.982, 9.224, 18.643], [5.206, 9.777, 22.381], [9.318, 8.016, 19.509], [2.721, 7.668, 16.265], [6.322, 8.028, 22.087], [1.782, 0.591, 13.465], [5.232, 6.765, 15.79], [3.394, 2.51, 16.018], [6.335, 1.759, 13.319], [0.475, 9.354, 15.914], [7.688, 9.165, 19.621], [6.601, 9.706, 12.102], [6.68, 9.177, 16.711], [2.294, 7.982, 20.024], [9.344, 4.148, 13.816], [8.069, 10.485, 14.058], [9.215, 0.92, 18.774], [9.031, 0.072, 16.452], [0.317, 6.978, 16.275], [1.264, 3.09, 16.628], [0.993, 5.037, 15.054], [6.3, 0.888, 18.857], [7.758, 5.401, 13.118], [4.631, 8.724, 14.69], [6.967, 7.988, 14.16]]}, "structure_after_r2SCAN": {"cell_angstrom": [10.5, 10.5, 29.0], "elements": "O O O O O Si Si O O O O O O O Si O O Si O O O Si Si Si Si O O Si O O O Si O Si O O O O O O O Si O O O Si O Si O O Si Si O O Si O Si O O Si Si O O O Si O Si O O Si O Si O O O O Hf Hf O Hf Hf O O O O O O O O Hf O O Hf Hf O Hf O Hf Hf O O O Hf O Hf Hf O Hf O Hf O O O O Hf O Hf Hf O Hf O Hf O Hf O O O O O O O O O O O O O O O Hf Hf Hf O O Pr O O Pr O O O O Gd O O O Pr Pr Pr O O Gd Pr O", "tags": "00010000110000011110000101110100111110010010011010111110110100111001111021121221221111122221212221111121122211212212122211121112221211222121211211111111111111111111", "positions_angstrom": [[8.595, 2.858, 5.083], [7.49, 2.323, 7.393], [4.572, 2.184, 7.678], [5.087, 7.556, 11.469], [8.938, 7.068, 8.335], [7.246, 3.088, 5.984], [4.482, 1.883, 6.088], [7.182, 4.684, 6.267], [7.01, 3.667, 11.697], [2.89, 8.225, 10.182], [0.291, 10.341, 7.748], [3.583, 8.041, 5.631], [9.866, 8.601, 6.042], [5.073, 6.066, 6.195], [10.054, 2.414, 5.685], [0.22, 7.296, 11.515], [6.484, 4.213, 14.361], [4.649, 3.207, 9.025], [6.152, 3.812, 9.166], [5.875, 2.416, 5.404], [7.478, 7.368, 6.233], [3.532, 6.531, 6.235], [8.811, 2.454, 8.315], [3.418, 7.714, 11.642], [6.568, 6.095, 6.77], [8.688, 3.639, 9.402], [5.083, 9.518, 9.63], [7.504, 9.408, 13.14], [2.935, 6.519, 7.756], [3.682, 4.512, 9.27], [10.207, 0.818, 5.347], [3.209, 9.513, 6.219], [0.428, 2.882, 14.163], [5.938, 8.787, 10.766], [2.702, 6.275, 11.827], [0.396, 9.899, 12.34], [8.988, 1.134, 9.231], [2.65, 5.409, 5.422], [6.499, 6.269, 8.391], [4.534, 2.296, 10.354], [4.184, 0.282, 5.843], [2.167, 3.931, 5.963], [1.221, 5.627, 9.751], [8.343, 9.506, 7.86], [10.048, 2.59, 7.295], [7.679, 6.827, 9.335], [4.06, 0.989, 12.527], [9.527, 10.202, 8.757], [7.768, 5.703, 10.515], [0.786, 3.398, 5.259], [0.058, 4.388, 13.706], [10.103, 8.804, 11.565], [9.844, 9.278, 10.029], [2.889, 0.34, 10.034], [1.171, 6.0, 11.347], [2.064, 4.099, 7.597], [3.462, 9.508, 9.375], [3.144, 8.716, 12.825], [1.741, 9.798, 5.623], [7.353, 4.096, 10.202], [8.673, 8.107, 7.066], [3.147, 9.31, 7.821], [0.58, 4.809, 12.231], [2.677, 10.768, 15.304], [3.631, 1.525, 15.943], [3.262, 2.797, 5.558], [2.335, 5.307, 8.668], [7.257, 8.16, 10.103], [2.028, 2.242, 11.552], [3.35, 1.486, 11.122], [8.691, 8.554, 12.423], [0.245, 10.005, 6.158], [3.256, 3.182, 23.578], [4.496, 6.303, 20.054], [4.188, 5.084, 17.844], [0.815, 3.182, 23.638], [7.251, 1.913, 19.676], [1.964, 4.931, 23.213], [8.464, 8.431, 21.624], [7.945, 4.492, 15.711], [9.876, 6.68, 22.114], [8.505, 10.186, 23.574], [7.246, 3.898, 19.268], [0.332, 8.687, 18.091], [1.839, 10.723, 19.331], [4.457, 3.254, 20.019], [9.588, 5.085, 17.474], [8.504, 3.185, 23.576], [6.063, 3.183, 23.631], [1.963, 1.431, 23.212], [5.744, 1.433, 21.813], [4.402, 10.247, 20.072], [7.21, 4.932, 23.205], [5.982, 5.593, 18.841], [0.814, 10.179, 23.637], [9.877, 3.183, 22.108], [8.467, 1.439, 21.62], [1.6, 9.896, 16.975], [3.556, 1.481, 19.403], [3.564, 0.884, 17.458], [3.33, 8.827, 18.09], [8.761, 2.738, 16.026], [1.963, 8.43, 23.214], [7.661, 6.568, 19.395], [3.044, 4.773, 19.473], [4.626, 6.683, 22.104], [5.74, 4.933, 21.814], [7.211, 8.432, 23.206], [6.753, 5.522, 16.957], [9.058, 5.046, 19.382], [3.216, 1.433, 21.626], [2.073, 6.326, 18.618], [6.064, 6.684, 23.63], [3.257, 10.185, 23.584], [6.729, 7.531, 16.186], [3.215, 8.437, 21.627], [3.564, 7.043, 17.177], [7.213, 1.433, 23.204], [0.492, 1.432, 21.822], [9.879, 10.18, 22.107], [-0.436, 6.773, 20.014], [0.143, 1.353, 19.302], [8.392, 8.231, 17.246], [4.626, 3.183, 22.105], [0.447, 1.177, 17.318], [1.995, 3.002, 19.023], [9.876, 3.208, 19.99], [0.49, 4.934, 21.827], [0.816, 6.68, 23.644], [3.259, 6.683, 23.58], [8.166, 6.483, 15.055], [6.064, 10.184, 23.632], [5.031, 1.334, 15.173], [9.891, 10.075, 20.065], [8.461, 4.939, 21.621], [3.212, 4.937, 21.624], [8.505, 6.682, 23.585], [5.54, 7.521, 17.996], [0.492, 8.427, 21.825], [5.441, 9.63, 18.393], [4.625, 10.184, 22.108], [8.762, 8.409, 19.262], [2.136, 7.996, 16.062], [5.742, 8.434, 21.815], [1.459, 1.006, 13.359], [4.768, 7.256, 15.557], [2.844, 2.889, 15.819], [6.102, 2.088, 13.266], [0.023, 9.715, 15.63], [7.151, 9.551, 19.349], [6.433, 9.821, 11.929], [6.176, 9.58, 16.488], [1.749, 8.336, 19.753], [8.943, 4.524, 13.674], [7.749, 10.812, 13.899], [8.662, 1.312, 18.548], [8.636, 0.418, 16.292], [-0.16, 7.319, 16.082], [0.73, 3.429, 16.533], [0.566, 5.306, 14.957], [5.756, 1.291, 18.658], [7.302, 5.736, 12.978], [4.438, 9.326, 14.511], [6.705, 8.337, 14.064]]}, "notes_on_the_results": {"known_limit": "Where our DFT code holds a lanthanide's 4f shell in the core, it uses pslibrary's PAW files with an added f projector. That projector was set by agreement with VASP, so a repeat in VASP isn't wholly independent. "}, "run_times": ["melt and quench of 2 cells with the learned potential PET-MAD, 64 runs (164 atoms): 1,934 to 5,823 s each on 4 vCPUs (AMD EPYC, Intel Xeon).", "r²SCAN relaxation in VASP, 128 runs (164 atoms): 898 to 4,539 s each on 16 vCPUs (AMD EPYC, Intel Xeon).", "HSE06 single point in VASP, 4 runs (164 atoms): 1,324 to 2,390 s each on 16 vCPUs (AMD EPYC, Intel Xeon)."]}